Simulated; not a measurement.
{"series": "Binding of CH₂N₅⁻, to give Fe(II) with n × 5-aminotetrazolate, at a net charge of +2 − n", "what_changes": "the number of ligands, n", "about": "These values are gathered from the members' own records, and the series may have further members that aren't given here. A pair of members is compared in the methods that have both. The methods disagree on it if two put it in opposite orders, each by more than any stated margin, and it's otherwise too close to tell if one is within that margin. Signs are counted likewise. A percentage is null where the mean size is within the margin. Agreement between methods doesn't show that they're right.", "quantities": [{"quantity": "log₁₀ K of binding, with 12 outer waters", "methods_and_checks": ["Single points in def2-TZVPD and SMD water, with any CCSD(T) in a local approximation (DLPNO) and near its basis limit, on B3LYP-D4's structures and vibrations of the lowest forms that a learned potential proposed, at 25 °C. Any CCSD(T) has ωB97M-V's outer waters. All methods share their arrangements, which scatter by about 6 kJ/mol a solute, so small differences between members may be chance. Against 553 binding constants that were measured, or follow from measured constants, ωB97M-V's values with 12 outer waters were 2.5 powers of ten off on average (50% of their mean size), with a mean error of +1.8. The other methods' average misses were: PBE0-D3(BJ) 3.3, r²SCAN-D4 2.9, CCSD(T) 2.5 (on 131). Between like-charged cases that differ only in the ion or the ligand, the 2741 changes were off by 67% of their measured mean size, and 92% of the 1754 of a power of ten or more had the right sign. Within one oxidation state, the 2708 changes were off by 67% of their measured mean size, and 92% of the 1736 of a power of ten or more had the right sign. The check of ωB97M-V, whose marks were 2 powers of ten, 50% and 85%, was missed."], "members": [{"member": "n = 1", "note": "[Fe(H₂O)₆]²⁺ + CH₂N₅⁻ ⇌ [Fe(CH₂N₅)(H₂O)₅]⁺ + H₂O.", "ωB97M-V": 3.7, "PBE0-D3(BJ)": 4.1, "r²SCAN-D4": 4.5}, {"member": "n = 2", "note": "[Fe(CH₂N₅)(H₂O)₅]⁺ + CH₂N₅⁻ ⇌ [Fe(CH₂N₅)₂(H₂O)₄] + H₂O.", "ωB97M-V": 0.2, "PBE0-D3(BJ)": -0.8, "r²SCAN-D4": -0.7}], "agreement": {"margin": 0.5, "all methods": {"on_each_member's_sign": {"agree": 1, "disagree": 0, "too_close_to_tell": 1}, "on_each_pair's_order": {"agree": 1, "disagree": 0}}, "PBE0-D3(BJ) against ωB97M-V": {"on_each_member's_sign": {"agree": 1, "disagree": 0, "too_close_to_tell": 1}, "on_each_pair's_order": {"agree": 1, "disagree": 0}, "mean_difference": -0.3, "mean_absolute_difference_as_percent_of_the_mean_size": 35.9, "mean_absolute_difference_in_changes_between_members_as_percent_of_their_mean_size": 40.0}, "r²SCAN-D4 against ωB97M-V": {"on_each_member's_sign": {"agree": 1, "disagree": 0, "too_close_to_tell": 1}, "on_each_pair's_order": {"agree": 1, "disagree": 0}, "mean_difference": -0.05, "mean_absolute_difference_as_percent_of_the_mean_size": 43.6, "mean_absolute_difference_in_changes_between_members_as_percent_of_their_mean_size": 48.6}}}, {"quantity": "log₁₀ K of binding, with no outer waters", "methods_and_checks": ["Single points in def2-TZVPD and SMD water, with any CCSD(T) in a local approximation (DLPNO) and near its basis limit, on B3LYP-D4's structures and vibrations of the lowest forms that a learned potential proposed, at 25 °C. Each species' form was chosen by ωB97M-V, allowing for outer waters, and so needn't be its lowest without them, or in another method. Against 553 binding constants that were measured, or follow from measured constants, ωB97M-V's values with no outer waters were 9.3 powers of ten off on average (185% of their mean size), with a mean error of +9.3. The other methods' average misses were: PBE0-D3(BJ) 10.0, r²SCAN-D4 10.1, LC-ωPBE-D3(BJ) 10.4, CCSD(T) 9.1 (on 188). Between like-charged cases that differ only in the ion or the ligand, the 2741 changes were off by 121% of their measured mean size, and 93% of the 1754 of a power of ten or more had the right sign. Within one oxidation state, the 2708 changes were off by 120% of their measured mean size, and 93% of the 1736 of a power of ten or more had the right sign. The check of ωB97M-V, whose marks were 2 powers of ten, 50% and 85%, was missed."]}, {"quantity": "the product's shortest bond from the centre to that ligand, in Å", "methods_and_checks": ["B3LYP-D4 in C-PCM water, with no outer waters. Each species' form was chosen by ωB97M-V, allowing for outer waters, and so needn't be its lowest without them, or in another method."], "members": [{"member": "n = 1", "note": "In [Fe(CH₂N₅)(H₂O)₅]⁺.", "B3LYP-D4": 2.1}, {"member": "n = 2", "note": "In [Fe(CH₂N₅)₂(H₂O)₄].", "B3LYP-D4": 2.118}]}]}